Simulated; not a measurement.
{"formula": "Rb2MgF4", "space_group": "I4/mmm", "property": "surface energy and band edges", "of": {"face": "(0 0 1)", "termination": "RbF, with MgF2 at 2.02 Å beneath it as cut"}, "method": {"name": "r²SCAN on a slab, with HSE06 for the band edges that are marked so", "program": "dft", "known_error": "In our tests on ten faces, ionisation energies were on average 0.4 eV off in HSE06 and 0.8 in r²SCAN, and up to 1.1 and 1.7 too low (MgO), and seven faces' affinities 0.3 and 0.4 eV off on average, and up to 0.9 and 1.2; the surface energy is untested."}, "notes": ["The band edges are the crystal's own, and leave out the face's states in the gap.", "The cut breaks 12.2 Rb–F (2.85 Å) bonds per nm², for the two new faces together.", "The slab is bare and stoichiometric. A learned potential (PET-OMat) chose its cut and starting positions, from which r²SCAN relaxed it, with its middle held. A reconstruction may have been missed.", "The remaining notes are on the crystal's structure and ground state.", "The gap of a halide in r²SCAN is typically 25 to 35% too narrow, by our tests."], "caution": "Some of these results are doubtful; see the notes after them.", "structure": {"cell": {"a": 4.052, "c": 13.791}, "sites": [["Rb", "4e", 0, 0, 0.3513], ["Mg", "2a", 0, 0, 0], ["F", "4c", 0, 0.5, 0], ["F", "4e", 0, 0, 0.1446]], "relaxed_in": "r²SCAN", "starting_structure": "a calculated one from the Materials Project", "slab": {"atoms": 21, "thickness_A": 20.7, "surface_cell": {"a": 4.05, "b": 4.05, "gamma": 90.0}}}, "values": {"surface_energy_J_per_m2": 0.16, "ionisation_energy_eV": 6.42, "electron_affinity_eV": -0.89, "ionisation_energy_hse06_eV": 7.5, "electron_affinity_hse06_eV": -1.1, "filled_surface_states_above_valence_top_eV": 0.13, "tensile_surface_stress_averaged_over_directions_N_per_m": 0.4, "outer_atoms_move_out_from_slab_middle_A": {"F": -0.01, "Rb": 0.0}}, "ground_state": {"method": "r²SCAN", "program": "dft", "energy_above_hull_meV_per_atom": 0, "magnetic_order": "none"}, "notes_on_the_results": {"notes": ["The slab's lowest empty level lies 1.0 eV below the crystal's conduction band. It isn't counted as a state of the face, since it is bound by under 0.7 eV, if at all, and so probably spreads into the vacuum.", "The gap is wider than any in our tests, so the band edges may be off by more than in those."]}, "run_times": {"this_property": ["The learned potential PET-OMat, first guess at the structure, which DFT may not use (7 atoms): 12 s on 4 vCPUs (AMD EPYC).", "The learned potential PET-OMat, screening and relaxations of candidate slabs, 3 runs (at most 128 atoms): from 48 s (1 face) to 5.2 min (13 faces) on 16 vCPUs (AMD EPYC), summing to 7.6 min.", "r²SCAN relaxation in a fixed cell, 2 runs (16 k-points, cell with vacuum, 2 steps): 8 s (14 atoms) and 10 s (21 atoms) on 4 vCPUs (AMD EPYC).", "r²SCAN relaxation in a fixed cell, 4 runs (cell with vacuum): from 21 s (42 atoms, 8 k-points, 4 steps) to 40 s (63 atoms, 6 k-points, 5 steps) on 16 vCPUs (AMD EPYC), summing to 1.9 min.", "r²SCAN single point, 8 runs: from 6 s (7 atoms, 100 k-points) to 49 s (42 atoms, 10 k-points, cell with vacuum) on 4 vCPUs (AMD EPYC), summing to 2.2 min.", "r²SCAN single point, 4 runs (cell with vacuum): from 20 s (42 atoms, 6 k-points) to 27 s (63 atoms, 8 k-points) on 16 vCPUs (AMD EPYC), summing to 93 s.", "r²SCAN single point with band energies, 3 runs (cell with vacuum): from 8 s (21 atoms, 25 k-points, bands at 23 k-points) to 61 s (63 atoms, 8 k-points, bands at 18 k-points) on 16 vCPUs (AMD EPYC), summing to 1.8 min.", "r²SCAN single point with band energies (7 atoms, 75 k-points, bands at 1 k-point): 4 s on 4 vCPUs (AMD EPYC).", "HSE06 single point with band energies (7 atoms, 75 k-points, bands at 3 k-points): 9 s on 16 vCPUs (AMD EPYC).", "HSE06 single point, 3 runs (cell with vacuum): from 9 s (14 atoms, 9 k-points) to 78 s (42 atoms, 6 k-points) on 16 vCPUs (AMD EPYC), summing to 1.8 min.", "Together these used 4.1 vCPU-hours.", "These runs were for 3 cuts of its faces together."]}}